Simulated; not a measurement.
{"formula": "Zr2Rh3Al9", "space_group": "C2/c", "property": "orbital make-up of the electronic states", "method": {"name": "r²SCAN, with Löwdin's projections of the states", "program": "our DFT code", "known_error": "In our tests on 61 crystals, our DFT code and VASP agreed within 0.05 eV on a centre and 1 point on a share nine times in ten, but another choice of orbitals often changes a share by 10 to 60% of itself, and typically moves a centre by 0.1 eV, or by 0.3 for an early metal's d and 0.7 for a metal's p."}, "notes": ["Our DFT code projects the states on free atoms' orbitals, made orthogonal by Löwdin's method, and our own script averages over energy, so counts and shares are approximate.", "A shell's centre is the mean energy of the middle 80% of its filled states, over all its element's atoms, and its marks are the means around their 10% and 90% points. Its count includes its share of the bonds, so a formally empty shell has one too.", "Energies are from the Fermi level, and states are counted down to −12 eV, or −17 for Zr 4d and Al 3p. A shell may have gaps between its marks, so its centre is a mean and needn't be a level. Weight in a distant band can pull a mark far out, and the centre too.", "Densities of states are of both spins, and are converged to about 5%, except beside narrow peaks and in dips. Those at the Fermi level are averaged over about 0.1 eV, so beside a steep edge they take in its tail.", "The rest of the states lies in shells that aren't named, such as most elements' outer s, or in no orbital, as between the atoms. Most metals' empty p shells aren't projected on, so their neighbours' counts and shares take in part of that weight."], "caution": "The crystal's structure or ground state is in some doubt; see the notes after the results.", "structure": {"cell": {"a": 12.884, "b": 7.416, "c": 10.139, "beta": 114.94}, "sites": [["Zr", "8f", 0.1695, 0.0839, 0.2498], ["Rh", "4c", 0.25, 0.25, 0], ["Rh", "8f", 0.0864, 0.2405, 0.5], ["Al", "4e", 0, 0.3641, 0.25], ["Al", "8f", 0.0583, 0.0806, 0.9241], ["Al", "8f", 0.1031, 0.4148, 0.0577], ["Al", "8f", 0.107, 0.3114, 0.7477], ["Al", "8f", 0.226, 0.4155, 0.4261]], "relaxed_in": "r²SCAN", "starting_structure": "a calculated one from the Alexandria database"}, "values": {"filled_shells": {"Zr 4d": {"electrons_per_atom": 3.2, "centre_eV": -2.55, "lower_mark_eV": -5.9, "upper_mark_eV": -0.8}, "Rh 4d": {"electrons_per_atom": 8.5, "centre_eV": -3.74, "lower_mark_eV": -5.6, "upper_mark_eV": -2.0}, "Al 3p": {"electrons_per_atom": 2.1, "centre_eV": -4.13, "lower_mark_eV": -8.1, "upper_mark_eV": -1.3}}, "states_at_the_fermi_level_per_eV_per_atom": 0.14, "mean_states_per_eV_per_atom_in_ranges_from_the_fermi_level": {"−1.5 to 0 eV": 0.29, "−0.3 to 0 eV": 0.084, "0 to 0.3 eV": 0.38, "0 to 1.5 eV": 0.48}, "shares_at_the_fermi_level_percent": {"Zr 4d": 54, "Al 3p": 23, "Rh 4d": 16, "the rest": 8}, "states_at_the_fermi_level_per_eV_per_atom_of_its_element": {"Zr 4d": 0.52, "Rh 4d": 0.1, "Al 3p": 0.049}}, "ground_state": {"method": "r²SCAN", "program": "our DFT code", "energy_above_hull_meV_per_atom": 0, "magnetic_order": "none"}, "notes_on_the_results": {"notes": ["Within 1.5 eV of the Fermi level the density of states, per eV and atom and averaged over about 0.1 eV, is highest (0.67) at +1.10 eV. Within 1.5 eV of the Fermi level it is lowest (0.083) at −0.20 eV.", "The remaining notes are on the crystal's structure and ground state.", "The ground state's bands, in r²SCAN, touch or overlap only slightly, and that functional can close a real gap."]}, "run_times": {"this_property": ["Our DFT code, r²SCAN single point with density of states (28 atoms, 144 k-points, 847-point k-mesh for the density of states): 1.7 min on 16 vCPUs (AMD EPYC)."]}}